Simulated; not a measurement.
{"material": "amorphous Si₈₇Al₁₃ oxynitride with 76% N", "nominal_atomic_percent": {"Al": 5.41, "N": 44.36, "O": 14.01, "Si": 36.22}, "how_its_cells_were_made": "The learned potential PET-MAD-S 1.6 cooled 6 melts of about 102 atoms (starting temperature 3700 to 4200 K) at 82 to 92 K/ps, with its pressure corrected to DFT's, to 45% of their starting temperature, and then to 300 K in a few ps. VASP, in r²SCAN+rVV10 without spin, then relaxed each glass's atoms and volume at 0 K. Springs kept the hot anions from pairing. So fast a quench leaves more disorder than a real glass has, and the composition may really crystallise or unmix.", "cell": "Number 1 of 6. One cell's values scatter about the glass's.", "atoms_in_the_cell": {"Al": 5, "N": 45, "O": 14, "Si": 37}, "structure": {"method": "A learned potential's quench, last relaxed in r²SCAN+rVV10 by our DFT code.", "cubic_cell_side_angstrom": 10.455, "positions_angstrom": {"Al": [[5.42, 0.7, 8.05], [2.28, 7.18, 6.74], [4.75, 3.33, 8.5], [9.24, 1.82, 5.51], [9.46, 4.93, 4.49]], "N": [[4.28, 0.03, 6.68], [7.39, 4.68, 8.06], [5.85, 8.44, 0.29], [1.97, 1.25, 0.27], [6.68, 8.65, 3.19], [4.8, 4.59, 4.23], [2.23, 1.14, 5.01], [9.0, 4.74, 2.74], [10.16, 3.04, 4.36], [0.72, 0.65, 8.31], [8.48, 8.27, 9.89], [8.7, 10.38, 3.15], [4.18, 10.04, 3.79], [6.69, 9.87, 8.4], [3.05, 7.58, 0.18], [2.82, 6.04, 2.84], [1.06, 3.51, 9.07], [1.75, 8.95, 6.85], [2.37, 3.76, 4.31], [0.67, 9.05, 3.46], [1.13, 3.21, 6.7], [9.13, 2.36, 7.28], [10.42, 9.83, 0.73], [3.55, 2.12, 2.48], [4.44, 1.73, 9.19], [7.22, 10.16, 5.63], [0.83, 3.3, 1.65], [4.15, 10.35, 0.99], [0.85, 0.98, 2.85], [3.64, 4.01, 7.22], [8.56, 2.24, 1.88], [0.4, 7.67, 9.6], [7.06, 7.51, 7.09], [10.34, 0.36, 5.6], [9.66, 7.27, 1.86], [4.87, 6.11, 1.52], [1.92, 6.02, 8.05], [9.32, 9.06, 7.42], [7.58, 2.85, 9.68], [6.37, 2.14, 7.15], [0.42, 6.16, 4.35], [3.51, 9.71, 9.17], [7.38, 5.73, 0.43], [4.88, 1.93, 4.87], [2.01, 5.39, 0.24]], "O": [[5.37, 4.27, 9.81], [5.41, 6.62, 9.13], [8.92, 8.01, 4.5], [9.38, 6.39, 7.74], [9.8, 4.96, 0.21], [4.02, 7.87, 7.26], [5.32, 5.85, 6.51], [2.84, 5.98, 5.51], [7.62, 1.99, 4.53], [4.65, 7.28, 4.18], [8.24, 5.26, 5.63], [6.13, 1.14, 2.53], [7.58, 0.28, 0.32], [9.81, 1.69, 10.1]], "Si": [[1.94, 5.46, 4.12], [8.89, 5.71, 1.36], [7.59, 9.21, 7.1], [4.18, 4.93, 5.9], [3.14, 6.21, 1.19], [0.8, 4.21, 0.17], [4.17, 8.88, 0.09], [5.95, 6.72, 0.28], [1.88, 1.93, 1.85], [6.41, 1.44, 5.59], [1.99, 4.28, 7.78], [0.56, 0.58, 10.04], [0.26, 2.38, 7.97], [10.27, 10.18, 2.38], [9.81, 3.25, 2.58], [3.96, 3.09, 3.88], [4.53, 5.96, 3.2], [6.98, 4.47, 9.75], [1.82, 6.73, 9.61], [5.48, 7.05, 7.58], [8.3, 1.75, 0.25], [9.49, 7.78, 8.55], [1.04, 0.08, 4.36], [9.88, 8.25, 0.45], [0.29, 9.97, 7.05], [7.88, 9.23, 4.16], [3.48, 0.76, 10.08], [7.71, 2.95, 7.94], [1.35, 2.7, 5.12], [3.82, 0.62, 5.19], [7.14, 9.35, 9.98], [7.68, 1.27, 2.92], [3.29, 9.41, 7.52], [7.97, 5.94, 7.05], [5.21, 8.71, 3.79], [4.56, 0.67, 2.41], [10.22, 7.58, 3.56]]}}, "density": {"method": "The volume that VASP's r²SCAN+rVV10 gave after the learned potential's quench.", "known_error": "It was 4% from the measured density (root mean square) in 45 oxide glasses and dense films.", "g_per_cm3": 2.95}, "thermal_conductivity": {"method": "Calculated by the harmonic theory of Allen and Feldman, in r²SCAN+rVV10 without spin, by our plane-wave PAW DFT code. That relaxed the cell's atoms again at its volume, to 0.003 eV/Å, and found its force constants by perturbation theory, at 500 eV and Γ. They were interpolated to 4×4×4 wavevectors, with the long-ranged forces of the Born charges. A mode's diffusivity sums its couplings to the others by the heat flux, and we gave that sum's delta function a Gaussian's standard deviation of 1.8 meV, which is four spacings of the lower half of the modes. The modes have Bose–Einstein statistics, and the structure is frozen at every temperature. Anharmonicity, the long free paths of sound waves, any electrons' heat and a film's interfaces are left out.", "known_error": "It usually reads low, and it failed its check on films. For about 55 bulk oxide glasses at room temperature, it gave a median 0.8 of the measured value, and 0.65 to 1.1 for eight in ten. About a quarter of those were measured as diffusivities, which we multiplied by our own heat capacities. For 19 oxide and nitride films the median was 0.8 too, but that range was 0.5 to 1.6, and it predicted the changes between one laboratory's films no better than assuming none. In–Zn and In–Ga–Zn oxides read 0.45 to 0.75, and no oxide of Hf or Zr could be checked. Other temperatures are nearly unchecked, and the cold values can be much lower still, as Si₃N₄'s was at 100 K.", "cautions": ["Some of these results are doubtful; see the notes after them."], "at_300_k_w_per_m_k": 1.4, "along_x_y_and_z_at_300_k_w_per_m_k": [1.31, 1.46, 1.43], "by_temperature_w_per_m_k": {"100 K": 0.51, "150 K": 0.826, "200 K": 1.07, "250 K": 1.26, "300 K": 1.4, "400 K": 1.59, "500 K": 1.71, "600 K": 1.78}, "notes_on_the_results": {"cautions": ["In this cell, halving or doubling the Gaussian changes the value at 100 K by 16%."]}}, "dielectric_response": {"method": "Perturbation theory in r²SCAN+rVV10 by our DFT code, on a shifted 2×2×2 mesh, with the ions' part from the harmonic modes at Γ. One soft mode can dominate that part in a cell.", "known_error": "These weren't themselves checked against measurements. In 356 oxide cells both constants were a median 2% above those of a method in VASP, whose static constant erred by about 25% against measured oxides. That one was 1.6 to 1.8 times too high for five of nine films with much La or Zr, and only 0.4 to 0.6 of the four highest measured constants, those of Nb₂O₅, SrTa₂O₆, LaLuO₃ and a bismuth borate.", "electronic_dielectric_constant": 3.7, "static_dielectric_constant": 7.77, "mean_born_charges_e": {"Al": 2.78, "N": -2.38, "O": -2.02, "Si": 3.28}}, "run_times": ["r²SCAN+rVV10 relaxation, perturbation theory with a field and Allen–Feldman sums in our DFT code (101 atoms): 344 s on 16 vCPUs (AMD EPYC)."]}